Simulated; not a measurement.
{"formula": "ZrS2I2", "space_group": "P-1", "property": "band gap under pressure", "method": {"name": "r²SCAN+rVV10, from cells of slightly less and more volume with the shape and atoms relaxed, at 0 K", "program": "dft", "known_error": "In our tests of r²SCAN on nine mostly stiff crystals without moments, the gap's dE/d ln V was on average 1.0 eV from the measured one and its dE/dP 7 meV per GPa, though a soft crystal's error per GPa can be many times that."}, "notes": ["Its molecules, chains or layers are only weakly bound to one another, so the modulus, and any slope per GPa, is rough.", "The slopes leave out spin–orbit coupling, which can change them.", "The remaining notes are on the crystal's structure and ground state.", "The gap in r²SCAN+rVV10 is typically 20 to 30% too narrow, by our tests."], "structure": {"cell": {"a": 7.163, "b": 7.181, "c": 7.864, "alpha": 67.21, "beta": 63.23, "gamma": 61.18}, "sites": [["Zr", "2i", 0.1369, 0.1347, 0.0015], ["S", "2i", 0.1326, 0.0498, 0.7097], ["S", "2i", 0.2915, 0.7776, 0.8878], ["I", "2i", 0.0321, 0.4136, 0.2513], ["I", "2i", 0.4329, 0.81, 0.2532]], "relaxed_in": "r²SCAN+rVV10", "starting_structure": "a calculated one from the Alexandria database"}, "values": {"gap_slope_with_pressure_meV_per_GPa": -107, "gap_slope_with_log_volume_eV": 1.72, "least_direct_gap_slope_with_log_volume_eV": 1.86, "hydrostatic_bulk_modulus_GPa": 16.1}, "ground_state": {"method": "r²SCAN+rVV10", "program": "dft", "energy_above_hull_meV_per_atom": 7, "band_gap_eV": 1.45, "band_gap_with_spin_orbit_eV": 1.42, "magnetic_order": "none"}, "notes_on_the_results": {"notes": ["With 2% less and more volume (steps of 0.02 in ln V), and the shape and atoms relaxed, the pressure changes by +0.35 and −0.29 GPa, which is a bulk modulus of 16.1 GPa. Each 1% of volume changes a by 0.16%, b by 0.14% and c by 0.41%, and the angles too.", "The r²SCAN+rVV10 gap changes by −35 meV when squeezed and by +33 meV when stretched, so dE/d ln V is 1.72 eV and dE/dP is −107.1 meV per GPa.", "The least direct gap changes by −38 meV when squeezed and by +36 meV when stretched, so its dE/d ln V is 1.86 eV and its dE/dP is −115.9 meV per GPa."]}, "run_times": {"this_property": ["r²SCAN+rVV10 relaxation in a fixed cell, 11 runs (10 atoms, 150 k-points): from 13 s (3 steps) to 91 s (5 steps) on 16 vCPUs, summing to 7.1 min.", "r²SCAN+rVV10 single point with band energies, 3 runs (10 atoms, bands at 41 k-points): from 6 s (36 k-points) to 12 s (48 k-points) on 16 vCPUs (Intel Xeon), summing to 28 s.", "Together these used 2.0 vCPU-hours."]}}